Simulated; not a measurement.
{"formula": "CsPbI2Cl", "space_group": "P4/mmm", "property": "Bader charges", "method": {"name": "r²SCAN+rVV10, with Bader's analysis of the density", "program": "our DFT code", "known_error": "In our tests on over 100 crystals, our DFT code's and VASP's mean charges of an element differed by 0.01 e in the median, and by about 0.3 e at most, in perchlorates, where our DFT code's match a calculation with all the electrons."}, "notes": ["A Bader charge is not an oxidation state: in a salt it's usually smaller, and in an alloy it also counts how the atoms share the space.", "Our own script averages the atoms' charges, and gives any maximum of the density on a bond between two like atoms of a non-metal or metalloid to those atoms.", "The values leave out spin–orbit coupling.", "The remaining notes are on the crystal's structure and ground state.", "Without spin–orbit coupling, the gap in r²SCAN+rVV10 of a compound of Pb, Bi or Po can be far wider than the real one, as it is in PbTe and Bi₂Te₃.", "With spin–orbit coupling a gap in r²SCAN+rVV10 is usually too narrow, so it needn't be nearer the real one than the gap without."], "values": {"mean_charges_e": {"Cs": 0.88, "Pb": 1.12, "I": -0.63, "Cl": -0.74}, "mean_basin_volumes_Å3": {"Cs": 46.2, "Pb": 24.5, "I": 55.5, "Cl": 39.0}}, "structure": {"cell": {"a": 6.31, "c": 5.592}, "sites": [["Cs", "1a", 0, 0, 0], ["Pb", "1d", 0.5, 0.5, 0.5], ["I", "2e", 0, 0.5, 0.5], ["Cl", "1c", 0.5, 0.5, 0]], "relaxed_in": "r²SCAN+rVV10", "starting_structure": "a calculated one from the Alexandria database"}, "ground_state": {"method": "r²SCAN+rVV10", "program": "our DFT code", "energy_above_hull_meV_per_atom": 56, "magnetic_order": "none"}, "run_times": {"this_property": ["Our DFT code, r²SCAN+rVV10 single point with Bader charges (5 atoms, 180 k-points): 20 s on 4 vCPUs (Intel Xeon)."]}}